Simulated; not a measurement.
{"formula": "Tl2Au4S3", "space_group": "Pmmn", "property": "orbital make-up of the electronic states", "method": {"name": "r²SCAN, with Löwdin's projections of the states", "program": "our DFT code", "known_error": "In our tests on 61 crystals, our DFT code and VASP agreed within 0.05 eV on a centre and 1 point on a share nine times in ten, but another choice of orbitals often changes a share by 10 to 60% of itself, and typically moves a centre by 0.1 eV, or by 0.3 for an early metal's d and 0.7 for a metal's p."}, "notes": ["Our DFT code projects the states on free atoms' orbitals, made orthogonal by Löwdin's method, and our own script averages over energy, so counts and shares are approximate.", "A shell's centre is the mean energy of the middle 80% of its filled states, over all its element's atoms, and its marks are the means around their 10% and 90% points. Its count includes its share of the bonds, so a formally empty shell has one too.", "Energies are from the valence-band top, and states are counted down to −12 eV, or −17 for Tl 6s, Tl 6p and S 3p. A shell may have gaps between its marks, so its centre is a mean and needn't be a level. Weight in a distant band can pull a mark far out, and the centre too.", "The shares of the highest filled and the lowest empty state are means over any states that are degenerate with them. Those within 0.3 eV can differ, since a flatter band nearby can outweigh that state.", "The rest of the states lies in shells that aren't named, such as most elements' outer s, or in no orbital, as between the atoms. Most metals' empty p shells aren't projected on, so their neighbours' counts and shares take in part of that weight.", "These states are calculated without spin–orbit coupling, which would split Au 5d and Tl 6p.", "The remaining notes are on the crystal's structure and ground state.", "The gap in r²SCAN is typically 20 to 30% too narrow, by our tests.", "With spin–orbit coupling a gap in r²SCAN is usually too narrow, so it needn't be nearer the real one than the gap without."], "caution": "The crystal's structure or ground state is in some doubt; see the notes after the results.", "structure": {"origin_choice": 2, "cell": {"a": 7.574, "b": 12.181, "c": 4.804}, "sites": [["Tl", "4f", 0.5257, 0.25, 0.2615], ["Au", "4c", 0, 0, 0], ["Au", "4e", 0.25, 0.0918, 0.5551], ["S", "2a", 0.25, 0.25, 0.8245], ["S", "4e", 0.25, 0.5568, 0.2487]], "relaxed_in": "r²SCAN", "starting_structure": "a measured one from the Crystallography Open Database"}, "values": {"filled_shells": {"Tl 6s": {"electrons_per_atom": 1.9, "centre_eV": -4.71, "lower_mark_eV": -6.6, "upper_mark_eV": -1.1}, "Tl 6p": {"electrons_per_atom": 1.1, "centre_eV": null, "lower_mark_eV": null, "upper_mark_eV": -0.8}, "Au 5d": {"electrons_per_atom": 9.5, "centre_eV": -3.51, "lower_mark_eV": -5.3, "upper_mark_eV": -1.8}, "S 3p": {"electrons_per_atom": 4.6, "centre_eV": -3.27, "lower_mark_eV": -6.4, "upper_mark_eV": -0.8}}, "shares_within_0.3_eV_of_the_valence_band_top_percent": {"S 3p": 43, "Au 5d": 29, "Tl 6s": 9, "Tl 6p": 4, "the rest": 14}, "shares_within_0.3_eV_of_the_conduction_band_bottom_percent": {"Tl 6p": 54, "Au 5d": 11, "S 3p": 9, "Tl 6s": 2, "the rest": 23}, "shares_of_the_highest_filled_state_percent": {"Au 5d": 43, "S 3p": 32, "the rest": 25}, "shares_of_the_lowest_empty_state_percent": {"Tl 6p": 57, "Au 5d": 13, "S 3p": 8, "Tl 6s": 2, "the rest": 20}}, "ground_state": {"method": "r²SCAN", "program": "our DFT code", "energy_above_hull_meV_per_atom": 0, "magnetic_order": "none"}, "notes_on_the_results": {"notes": ["Part of Tl 6p lies far down, among the s bands, which pull its lower mark down to −10.2 eV, and can pull its centre too, which comes out at −3.41 eV, so neither is given as a value.", "The remaining notes are on the crystal's structure and ground state.", "Its volume ends 6% larger than in the measured structure from which it began, which is beyond the usual error."]}, "run_times": {"this_property": ["Our DFT code, r²SCAN single point with density of states (18 atoms, 60 k-points, 480-point k-mesh for the density of states): 44 s on 16 vCPUs (AMD EPYC)."]}}